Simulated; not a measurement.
{"formula": "K5AuAs2", "space_group": "P6_3/mmc", "property": "Mössbauer parameters", "of": {"nucleus": "197Au"}, "method": {"name": "r²SCAN+rVV10", "program": "dft", "known_error": "Those of linear gold(I) were 11 to 38% too small, and those of square-planar gold(III) up to 1.9 mm/s off, most of all where the measured one is near zero."}, "notes": ["Spin–orbit coupling is left out, which can move the gradients at and beside Au. In our tests it moved some heavy elements' by next to nothing, and Bi's in Bi₂Se₃ by over half.", "The line was fitted to shifts from −1.47 to +2.45 mm/s, so one outside that range may be further off."], "caution": "The crystal's structure or ground state is in some doubt; see the notes after the results.", "structure": {"cell": {"a": 5.676, "c": 19.194}, "sites": [["K", "2c", "1/3", "2/3", 0.25], ["K", "4e", 0, 0, 0.1484], ["K", "4f", "1/3", "2/3", 0.0494], ["Au", "2d", "1/3", "2/3", 0.75], ["As", "4f", "1/3", "2/3", 0.6207]], "relaxed_in": "r²SCAN+rVV10", "starting_structure": "a measured one from the Crystallography Open Database"}, "values": {"sites": {"Au": {"isomer_shift_mm_per_s": null, "quadrupole_splitting_mm_per_s": -5.97, "Vzz_1e21_V_per_m2": -56.3, "asymmetry": 0, "Vzz_axis": "along c (towards a neighbouring As)"}}}, "ground_state": {"method": "r²SCAN+rVV10", "program": "dft", "energy_above_hull_meV_per_atom": 0, "magnetic_order": "none"}, "notes_on_the_results": {"notes": ["The parameters are for atoms at rest. Velocities are for the γ ray of 77.3 keV. The splitting has the sign of eQVzz, for the ground level's tabulated quadrupole moment Q of +547 mb (Stone, IAEA, INDC(NDS)-0833, 2021).", "At Au the isomer shift comes out as +4.36 mm/s.", "By Löwdin's projections in the DFT code, Au's d orbitals hold 9.74 electrons, and dxy + dx²−y² − (dxz + dyz)/2 − dz² is +0.20, with z along the axis of Vzz. These counts move charge from anions to cations, so they compare only between sites with like neighbours, and to about 0.03 electron. A positive imbalance makes Vzz more positive, but uneven p orbitals, which aren't counted, often outweigh it.", "The isomer shift is against a source in Pt, from the density at the nucleus by a straight line that is fitted to the measured shifts of 12 sites. It misses those by nearly a fifth of their range, so the shift isn't given as a value.", "The remaining notes are on the crystal's structure and ground state.", "At its size, the gap in r²SCAN+rVV10 is typically 20 to 40% too narrow, by our tests, and can be under half the real one."]}, "run_times": {"this_property": ["r²SCAN+rVV10 single point with electric field gradients (16 atoms, 98 k-points): 58 s on 4 vCPUs (Intel Xeon).", "r²SCAN+rVV10 single point (16 atoms, 98 k-points): 32 s on 4 vCPUs (AMD EPYC).", "Together these used 6.0 vCPU-minutes."]}}